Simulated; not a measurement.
{"formula": "AuCrS2", "space_group": "R-3m", "property": "orbital make-up of the electronic states", "method": {"name": "r²SCAN, with Löwdin's projections of the states", "program": "our DFT code", "known_error": "In our tests on 61 crystals, our DFT code and VASP agreed within 0.05 eV on a centre and 1 point on a share nine times in ten, but another choice of orbitals often changes a share by 10 to 60% of itself, and typically moves a centre by 0.1 eV, or by 0.3 for an early metal's d and 0.7 for a metal's p."}, "notes": ["Our DFT code projects the states on free atoms' orbitals, made orthogonal by Löwdin's method, and our own script averages over energy, so counts and shares are approximate.", "A shell's centre is the mean energy of the middle 80% of its filled states, over all its element's atoms, and its marks are the means around their 10% and 90% points. Its count includes its share of the bonds, so a formally empty shell has one too.", "Energies are from the valence-band top, and states are counted down to −12 eV, or −17 for Cr 3d and S 3p. A shell may have gaps between its marks, so its centre is a mean and needn't be a level. Weight in a distant band can pull a mark far out, and the centre too.", "The shares of the highest filled and the lowest empty state are means over any states that are degenerate with them. Those within 0.3 eV can differ, since a flatter band nearby can outweigh that state.", "The rest of the states lies in shells that aren't named, such as most elements' outer s, or in no orbital, as between the atoms. Most metals' empty p shells aren't projected on, so their neighbours' counts and shares take in part of that weight.", "These states are calculated without spin–orbit coupling, which would split Au 5d.", "The remaining notes are on the crystal's structure and ground state.", "With spin–orbit coupling a gap in r²SCAN is usually too narrow, so it needn't be nearer the real one than the gap without.", "r²SCAN can choose the wrong magnetic order, or give one to a crystal that really has none."], "caution": "The crystal's structure or ground state is in some doubt; see the notes after the results.", "values": {"filled_shells": {"Au 5d": {"electrons_per_atom": 9.6, "centre_eV": -3.16, "lower_mark_eV": -5.1, "upper_mark_eV": -1.7}, "Cr 3d": {"electrons_per_atom": 4.7, "centre_eV": -2.39, "lower_mark_eV": -5.8, "upper_mark_eV": -1.0}, "S 3p": {"electrons_per_atom": 4.7, "centre_eV": -3.56, "lower_mark_eV": -6.1, "upper_mark_eV": -1.2}}, "shares_within_0.3_eV_of_the_valence_band_top_percent": {"S 3p": 74, "Au 5d": 12, "Cr 3d": 12, "the rest": 2}, "shares_within_0.3_eV_of_the_conduction_band_bottom_percent": {"Cr 3d": 61, "S 3p": 10, "Au 5d": 2, "the rest": 27}, "shares_of_the_highest_filled_state_percent": {"S 3p": 83, "Au 5d": 15, "the rest": 2}, "shares_of_the_lowest_empty_state_percent": {"Cr 3d": 63, "S 3p": 6, "Au 5d": 3, "the rest": 29}}, "structure": {"cell": {"a": 3.539, "c": 21.336}, "sites": [["Au", "3a", 0, 0, 0], ["Cr", "3b", 0, 0, 0.5], ["S", "6c", 0, 0, 0.1077]], "relaxed_in": "r²SCAN", "starting_structure": "a measured one from the Crystallography Open Database"}, "ground_state": {"method": "r²SCAN", "program": "our DFT code", "energy_above_hull_meV_per_atom": 0, "magnetic_order": "antiferromagnetic"}, "notes_on_the_results": {"notes": ["The remaining notes are on the crystal's structure and ground state.", "Without a U, the gap in r²SCAN of a compound with moments on an open d shell can be several times too narrow."]}, "run_times": {"this_property": ["Our DFT code, r²SCAN single point with density of states (8 atoms, 8×8×8 k-mesh, 18×18×18 k-mesh for the density of states, spin-polarised): 24 s on 16 vCPUs (AMD EPYC)."]}}